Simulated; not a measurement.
{"formula": "CsRbTiBr6", "space_group": "P312", "property": "band gap", "method": {"name": "HSE06, without phonons or spin–orbit coupling, but for the values that name the coupling", "program": "dft", "known_error": "We have no test on such crystals, and in our tests on other compounds of early transition metals HSE06 was usually wider than the measured gap, mostly an edge of absorption, by 0.4 to 1.0 eV."}, "structure": {"cell": {"a": 8.048, "c": 6.534}, "sites": [["Cs", "1a", 0, 0, 0], ["Rb", "1d", "1/3", "2/3", 0.5], ["Ti", "1f", "2/3", "1/3", 0.5], ["Br", "6l", 0.4148, 0.0774, 0.7249]], "relaxed_in": "r²SCAN+rVV10", "starting_structure": "a calculated one from the Alexandria database"}, "values": {"band_gap_eV": 2.89, "gap_type": "direct", "valence_top_at": "Γ", "conduction_bottom_at": "Γ", "least_direct_gap_eV": 2.89, "band_gap_with_spin_orbit_eV": 2.82}, "ground_state": {"method": "r²SCAN+rVV10", "program": "dft", "energy_above_hull_meV_per_atom": 129, "band_gap_eV": 1.98, "magnetic_order": "none"}, "notes_on_the_results": {"notes": ["The gap with spin–orbit coupling is HSE06's, less the 0.07 eV that the coupling takes from the gap in r²SCAN on this structure."]}, "run_times": {"this_property": ["HSE06 single point with band energies (9 atoms, 36 k-points, bands at 5 k-points): 41 s on 16 vCPUs (Intel Xeon).", "r²SCAN single point, 2 runs (9 atoms): 12 s (36 k-points) and 23 s (150 k-points) on 4 vCPUs (Intel Xeon).", "r²SCAN single point with band energies, 2 runs (9 atoms, 36 k-points): 15 s (bands at 15 k-points) and 28 s (bands at 44 k-points) on 4 vCPUs (Intel Xeon).", "r²SCAN+SOC single point with band energies (9 atoms, 36 k-points, with a search for the band edges over many further k-points): 42 s on 16 vCPUs (Intel Xeon).", "Together these used 27 vCPU-minutes.", "Of these, the runs added for a study of the band edges with spin–orbit coupling (methods run: r²SCAN, r²SCAN+SOC) used 16 vCPU-minutes.", "A calculation may also rest on runs that weren't added for it."]}}